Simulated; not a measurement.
{"formula": "NaLaGa4S8", "space_group": "Fddd", "property": "point defect", "of": {"defect": "N on S's site", "site": ["S", "32h", 0.0034, 0.3438, 0.4974]}, "method": {"name": "DD-RSH-CAM supercell at one k-point, with the atoms held where r²SCAN left them after a search in PBEsol, and corrected for its size", "program": "VASP 6.6.1, with our DFT code for the band gap and the permittivities, and pydefect 0.10.1 for the correction", "known_error": "Four deep acceptors' levels were 0.4 to 1.2 eV deeper than measured."}, "notes": ["Only the nearest neighbours are listed, so longer bonds may be left out.", "The remaining notes are on the crystal's structure and ground state.", "The gap in r²SCAN is typically 20 to 30% too narrow, by our tests."], "caution": "Some of these results are doubtful; see the notes after them.", "values": {"host_band_gap_eV": 3.83, "stable_charges": [0, -1], "transition_levels": [{"charges": "0/-1", "above_valence_band_eV": 1.66, "below_conduction_band_eV": 2.17}]}, "structure": {"origin_choice": 2, "cell": {"a": 12.205, "b": 20.365, "c": 20.518}, "sites": [["Na", "16g", 0.125, 0.125, 0.3719], ["La", "8a", 0.125, 0.125, 0.125], ["La", "8b", 0.125, 0.125, 0.625], ["Ga", "32h", 0.0855, 0.3047, 0.2501], ["Ga", "32h", 0.1244, 0.2612, 0.7522], ["S", "32h", 0.0034, 0.3438, 0.4974], ["S", "32h", 0.0022, 0.0016, 0.0838], ["S", "32h", 0.0042, 0.0019, 0.5834], ["S", "32h", 0.0149, 0.0802, 0.751]], "relaxed_in": "r²SCAN", "starting_structure": "a calculated one from the Materials Project"}, "ground_state": {"method": "r²SCAN", "program": "our DFT code", "energy_above_hull_meV_per_atom": 0, "magnetic_order": "none"}, "notes_on_the_results": {"notes": ["Charges from +1 to −1 were calculated, in a supercell of 56 atoms whose images lie 11.9 Å apart. There, at one mean-value k-point, away from Γ, VASP relaxed eleven defect structures with PBEsol, and then, with r²SCAN, the best at each charge that the defect held. A relaxation stops, often at its first step in the second functional, once it is predicted to gain under 4 meV more in the first or 8 meV in the second, and that gain is counted. One that runs out of steps may have up to 50 meV left. The size correction (after Kumagai and Oba) uses a static permittivity of 9.1 to 11.0 by axis. Of three sites it is on the one that is lowest at a charge of −1, by 0.14 and 0.40 eV in PBEsol. Its other charges were started only there, and on another site its levels may differ. Of the four sites that S has, only three were calculated.", "VASP then ran DD-RSH-CAM on two of the defect's structures and on the perfect cell, with the atoms held. Those are the states that were stable in r²SCAN or might become so, and the hybrid hasn't tested any other charge. The valence-band top is the perfect cell's highest level, moved by r²SCAN's step from its k-point to the true top, and the gap of 3.8 eV is DD-RSH-CAM's by our DFT code. DD-RSH-CAM's share of exact exchange falls from 100% at short range to 19% at long range, which is the inverse of the crystal's electronic permittivity, and is half way between at 0.4 Å.", "As the Fermi level rises through the gap, the defect's charge goes from 0 to −1. (0/−1) lies 1.66 eV above the valence-band top and 2.17 eV below the conduction-band bottom. No positive state was found to be stable in the gap.", "Counting from the valence-band top, the study from r²SCAN's energies, in HSE06's gap of 3.2 eV, has (0/−1) at 1.03 eV. That puts (0/−1) 2.19 eV below HSE06's conduction-band bottom.", "At a charge of −1, it has 2 Ga at 1.89 Å and 1 La at 2.35 Å, where S had 2 Ga at 2.25 to 2.30 Å, 1 La at 3.03 Å and 1 Na at 3.06 Å (of which 1 Na is now 3.31 Å away), and lies 0.6 Å off the site. At a charge of 0, with one unpaired electron and 86% of the atoms' spin on one N, it has 2 Ga at 1.92 to 1.95 Å and 1 La at 2.66 Å, where S had 2 Ga at 2.25 to 2.30 Å, 1 La at 3.03 Å and 1 Na at 3.06 Å (of which 1 Na is now 3.85 Å away), and lies 0.6 Å off the site.", "Much of the conduction-band bottom lies on La, whose 4f levels r²SCAN misplaces, so the defect's levels are less sure than usual."]}, "run_times": {"this_property": ["Our DFT code, r²SCAN DFPT permittivity and Born charges with their ground state (56 atoms, 16 k-points, further k-points of its own for the field's response): 2.0 min on 16 vCPUs (Intel Xeon).", "Our DFT code, RPA@r²SCAN dielectric matrix at one q-point with its ground state (56 atoms, 1 k-point, 5,319 empty bands, 100 eV screening cutoff): 13 min on 16 vCPUs (Intel Xeon).", "Our DFT code, DD-RSH-CAM single point (56 atoms, 4 k-points): 4.3 min on 32 vCPUs (AMD EPYC).", "Our DFT code, r²SCAN single point (56 atoms, 2×2×2 k-mesh): 27 s on 4 vCPUs (AMD EPYC).", "Our DFT code, HSE06 single point (56 atoms, 4 k-points): 2.7 min on 32 vCPUs (Intel Xeon).", "Our DFT code, r²SCAN single point with band energies (56 atoms, 3×3×3 k-mesh, bands at 4 k-points): 14 s on 16 vCPUs (AMD EPYC).", "Our DFT code, r²SCAN DFPT Γ-point phonons, permittivity and Born charges with their ground state (56 atoms, 16 k-points, further k-points of its own for the field's response): 8.1 min on 16 vCPUs (AMD EPYC).", "pydefect, finite-size charge corrections, 11 runs: 1 to 3 s each on 4 vCPUs (AMD EPYC), summing to 21 s.", "Its runs, timed or not, include those on the perfect crystal, and the semilocal search for the defect's structures."]}}